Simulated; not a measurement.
{"material": "amorphous TiO₂", "defect": "interstitial B", "method": "These results are calculated by density functional theory, in the hybrid HSE06 unless a key names another functional. The film is modelled by 6 periodic cells, with no surface, which were chosen from 8 for a low energy and a wide gap. First the learned potential PET-MAD-S 1.6 quenched them from the melt at about 50 K/ps, with springs to keep hot anions from pairing. r²SCAN then aged each by keeping whichever of over 100 local disturbances lowered it, and r²SCAN+rVV10 relaxed it to zero stress. Plain r²SCAN then relaxed its atoms once more. Each site is a random hollow of a cell. The film only relaxes about the defect, and isn't melted or annealed with it, so an impurity that was there during growth may be bonded otherwise. The search can move the defect by a bond or more, and to another place at each charge. Our plane-wave PAW DFT code relaxed each charge at fixed volume and spin, first in r²SCAN (500 eV) from distorted starts and from the neighbouring charges' structures, and then in HSE06 (450 eV) from the best of those, at Γ. Spin–orbit coupling and zero-point motion are left out. Charged cells have Kumagai and Oba's correction, and vertical levels that of Gake et al., both in our own code, with the film's dielectric constants from perturbation theory in r²SCAN, at Γ in one to three of its cells.", "known_error": "In our tests, mostly on vacancies, H and main-group guests in oxides and nitrides, a site's thermodynamic level in HSE06 moved by 0.05 eV in VASP at the same structures (root mean square), by 0.2 in a cell four times as large, and by 0.2 with 60% more starts, which moved a mean of six sites by 0.1. Most hardly moved, and a few by 1 eV or more. Those starts moved HSE06's vertical levels by 0.4 eV, and formation energies in both HSE06 and r²SCAN by 0.2, apart from two sites in Si₃N₄. Where we compared them, HSE06's gaps of such cells lay from about 1.5 eV under measured ones (SiO₂ and AlN) to about 1 over (Nb₂O₅), so whether a level near an edge is in a real film's gap isn't settled.", "check_against_measurements": "In HSE06, eleven vertical levels in amorphous oxides were 0.9 eV from measured absorption, photoemission and detrapping energies (root mean square), which misses our bar of 0.6, though an absorption also has the attraction that these leave out. The error in a change was 1.2 eV, against 2.1 for predicting none. HSE06's thermodynamic levels in two silicate glasses failed against redox potentials in melts: under 80% of pairs were in order, and changes were worse than predicting none. A melt compensates each charge and these cells don't, and the errors follow the defect's charge, by about 1 eV for each unit.", "definitions": "A level is the Fermi level at which two relaxed charges are equal in energy, whatever barrier lies between them. A vertical level keeps the atoms of its first charge, and has no attraction between electron and hole. Each method's edges are its own highest filled and lowest empty levels of the same cell with nothing added. They can be tail states, and they and the film's own traps can lie on the miscoordinated atoms that a fast quench leaves. U is the level at which a charge gains an electron less that at which it loses one. It is given only at sites where every carrier is on or beside the defect, and the spin on the B changes in both steps with no bond between anions made or broken, so its mean needn't be the difference of the mean levels. A carrier counts as spread if under about half of it lies in a sphere of 15 atoms' volume. So small a cell can't hold a shallow, hydrogen-like state. A state with no unpaired electron is spin-restricted. Each method has its own state of each charge, which is the lowest that it found, except that one with a spread carrier has to be 0.7 eV lower to count, and one with a carrier trapped elsewhere 0.5 eV. Charges that weren't tried can be lower, as the film itself can trap further carriers. A bond is any contact within 0.45 Å of the covalent radii's sum that no third atom bridges at over 80°. Formation energies have the Fermi level at the method's own valence edge, and exchange atoms with α-rhombohedral B. They leave out what the glass itself gained, where undoing the defect shows a gain. If the B held all the change, its formal valence would be the charge. An atom's spin or share is that in its Voronoi cell.", "charges_tried": ["+3", "+2", "+1"], "site": "6 of 6", "place_angstrom": [1.57, 6.69, 6.76], "the_host_cells_atoms_by_number_of_bonds_in_r2scan": {"O": {"2": 15, "3": 45, "4": 12}, "Ti": {"5": 8, "6": 23, "7": 5}}, "structure_before_relaxing_made_from_the_r2scan_host": {"lattice_angstrom": [[10.582, -0.169, -0.152], [-0.168, 10.951, 0.12], [-0.153, 0.122, 10.548]], "positions_angstrom": {"O1": [-0.01, 3.15, 8.22], "O2": [9.37, 5.27, 8.88], "O3": [4.66, -0.02, 1.69], "O4": [3.52, 3.83, 6.7], "O5": [1.16, 2.45, 2.52], "O6": [7.96, 3.39, 7.78], "O7": [9.93, 7.89, 6.51], "O8": [0.43, 7.26, 8.75], "O9": [1.83, 9.92, 9.15], "O10": [1.32, 9.81, 6.56], "O11": [4.61, 10.17, 10.16], "O12": [5.74, 5.97, 4.16], "O13": [5.62, 3.78, 8.56], "O14": [8.03, 3.57, 0.27], "O15": [0.67, 0.61, 4.63], "O16": [9.16, 1.46, 3.09], "O17": [7.42, 1.65, 5.21], "O18": [1.47, 5.74, 0.22], "O19": [4.72, 2.76, 0.78], "O20": [10.18, -0.33, 0.87], "O21": [1.76, 2.77, 5.14], "O22": [5.36, 8.09, 8.54], "O23": [0.26, 4.29, 3.61], "O24": [9.64, 9.71, 8.53], "O25": [5.68, 10.99, 4.35], "O26": [4.63, 3.5, 3.89], "O27": [6.1, 4.71, 1.46], "O28": [6.47, 1.17, 0.17], "O29": [2.71, 4.11, 1.88], "O30": [10.23, 8.82, 3.35], "O31": [8.55, 1.42, 9.38], "O32": [7.33, 10.29, 2.22], "O33": [3.77, 10.02, 7.43], "O34": [6.11, 7.77, 0.71], "O35": [7.59, 6.44, 2.45], "O36": [2.42, 8.8, 2.45], "O37": [0.41, 1.0, 9.59], "O38": [1.6, 11.02, 2.26], "O39": [7.51, 7.66, 5.13], "O40": [1.88, 4.78, 8.23], "O41": [8.64, 7.13, 0.03], "O42": [3.81, 5.35, 9.89], "O43": [2.73, 7.62, 7.74], "O44": [9.64, 6.5, 4.27], "O45": [8.19, 5.31, 6.35], "O46": [0.36, 5.3, 6.32], "O47": [4.0, 1.53, 8.75], "O48": [7.36, 9.68, 10.12], "O49": [9.75, 5.23, 1.09], "O50": [1.84, 1.57, 7.21], "O51": [6.51, 9.68, 6.74], "O52": [2.88, 5.04, 4.55], "O53": [3.11, 10.13, 4.9], "O54": [6.7, 5.86, 9.69], "O55": [5.56, 5.92, 6.8], "O56": [6.58, 1.99, 2.82], "O57": [8.51, 10.13, 4.84], "O58": [3.34, 1.38, 3.77], "O59": [4.65, 8.32, 5.73], "O60": [1.79, 7.45, 5.09], "O61": [7.66, 7.31, 7.89], "O62": [5.93, 3.48, 5.94], "O63": [0.57, 8.12, 0.8], "O64": [5.29, 8.68, 2.81], "O65": [2.96, 7.82, 10.3], "O66": [0.15, 3.09, 0.41], "O67": [2.66, 1.29, 0.13], "O68": [7.97, 4.11, 4.16], "O69": [9.87, 2.75, 5.64], "O70": [4.68, 1.25, 6.09], "O71": [1.31, 6.26, 2.64], "O72": [4.0, 6.35, 1.9], "Ti73": [6.78, 5.05, 8.0], "Ti74": [7.83, 5.43, 0.76], "Ti75": [2.17, 0.76, 5.47], "Ti76": [6.95, 7.91, 9.56], "Ti77": [10.16, 6.58, 10.28], "Ti78": [2.37, 7.3, 1.41], "Ti79": [5.65, 1.98, 4.56], "Ti80": [6.58, 2.72, 1.18], "Ti81": [0.74, 4.36, 1.75], "Ti82": [4.63, 4.91, 5.28], "Ti83": [11.09, 9.3, 1.92], "Ti84": [7.84, 5.87, 4.22], "Ti85": [0.95, 1.36, 0.87], "Ti86": [4.27, 4.63, 0.94], "Ti87": [-0.04, 2.32, 4.13], "Ti88": [3.79, 9.01, 8.99], "Ti89": [0.86, 6.01, 4.39], "Ti90": [5.02, 10.27, 5.98], "Ti91": [7.78, 0.33, 3.63], "Ti92": [4.69, 2.73, 7.41], "Ti93": [8.13, 3.26, 5.85], "Ti94": [9.2, 3.14, 9.23], "Ti95": [3.24, 10.59, 3.04], "Ti96": [9.7, 6.07, 7.18], "Ti97": [6.29, 7.83, 6.63], "Ti98": [2.78, 3.29, 3.62], "Ti99": [9.21, 8.47, 4.88], "Ti100": [4.68, 1.02, -0.04], "Ti101": [2.35, 6.23, 9.11], "Ti102": [1.21, 3.59, 6.98], "Ti103": [0.48, 9.05, 8.02], "Ti104": [9.09, -0.21, 9.76], "Ti105": [2.06, 0.79, 8.9], "Ti106": [2.75, 8.54, 6.1], "Ti107": [5.65, 6.99, 2.47], "Ti108": [5.99, 9.63, 1.24], "B109": [1.57, 6.69, 6.76]}}, "gap_in_hse06_ev": 4.19, "gap_in_r2scan_ev": 2.93, "levels": [{"charges": "+3/+2", "above_valence_edge_in_hse06_ev": 3.34, "below_conduction_edge_in_hse06_ev": 0.84, "above_valence_edge_in_r2scan_ev": 2.76, "notes_on_hse06": ["Here a carrier lies mainly on the film's atoms beyond the defect's first neighbours at charge +2, in a trap that the film has anyway or that the defect made."]}, {"charges": "+2/+1", "above_valence_edge_in_hse06_ev": 3.63, "below_conduction_edge_in_hse06_ev": 0.55, "above_valence_edge_in_r2scan_ev": 2.97, "notes_on_hse06": ["Here a carrier lies mainly on the film's atoms beyond the defect's first neighbours at charge +2 and +1, in a trap that the film has anyway or that the defect made."]}], "gained_by_the_glass_itself_in_hse06_ev": 0.18, "states_in_hse06": [{"charge": "+3", "unpaired_electrons": 0, "lowest_of_the_charges_tried_at_fermi_levels": "below 3.34 eV", "formation_energy_in_r2scan_ev": -8.87, "correction_included_in_hse06_ev": 0.57, "bonds_of_the_added_B": "O at 1.33, O at 1.36, O at 1.37 Å", "other_minima": [{"uncorrected_energy_over_this_in_hse06_ev": 0.23, "unpaired_electrons": 0}], "unpaired_electrons_tried_in_either_method": [0], "starts": {"HSE06": 2, "r²SCAN": 12}, "largest_force_ev_per_angstrom": 0.032, "relaxed_positions_of_atoms_that_moved_over_0.15_angstrom": {"O2": [9.42, 5.32, 9.03], "O4": [2.94, 3.54, 7.38], "O6": [8.01, 3.68, 7.69], "O7": [10.09, 7.82, 6.51], "O8": [0.36, 7.52, 8.98], "O10": [1.4, 9.72, 6.46], "O12": [5.68, 6.37, 4.06], "O13": [5.43, 3.52, 8.76], "O15": [0.75, 0.51, 4.51], "O17": [7.53, 1.95, 5.24], "O21": [2.0, 2.55, 5.01], "O23": [-0.17, 4.19, 3.45], "O24": [9.64, 9.91, 8.39], "O25": [5.82, 11.15, 4.5], "O26": [4.57, 3.63, 4.07], "O28": [6.45, 1.04, 0.27], "O30": [10.35, 8.97, 3.51], "O31": [8.55, 1.56, 9.29], "O32": [7.31, 10.29, 2.39], "O34": [6.06, 8.05, 0.73], "O35": [7.38, 6.5, 2.3], "O36": [2.36, 8.65, 2.52], "O38": [1.74, 10.89, 2.15], "O40": [1.21, 5.46, 7.79], "O42": [3.55, 5.24, 9.77], "O44": [9.46, 6.74, 3.98], "O45": [9.6, 5.13, 6.03], "O46": [1.53, 4.88, 5.38], "O47": [3.91, 1.33, 8.69], "O48": [7.43, 9.82, 10.15], "O50": [1.61, 1.37, 7.12], "O51": [6.52, 9.82, 6.84], "O52": [3.7, 5.68, 5.86], "O55": [6.11, 5.91, 6.83], "O56": [6.57, 2.16, 2.89], "O57": [8.56, 10.18, 4.97], "O58": [3.56, 1.22, 3.49], "O59": [4.75, 8.39, 5.81], "O60": [1.92, 7.14, 5.23], "O61": [7.8, 7.7, 8.02], "O62": [5.7, 3.44, 6.23], "O63": [0.5, 8.04, 1.01], "O64": [4.97, 8.89, 2.78], "O68": [7.42, 4.55, 4.69], "O69": [10.08, 2.66, 5.58], "O70": [4.52, 1.28, 6.05], "O71": [1.32, 6.05, 2.74], "Ti73": [6.55, 4.76, 8.22], "Ti75": [2.19, 0.57, 5.45], "Ti76": [7.01, 8.07, 9.62], "Ti77": [10.05, 6.62, 10.43], "Ti79": [5.75, 2.1, 4.68], "Ti82": [5.25, 5.05, 5.28], "Ti84": [7.66, 6.23, 4.07], "Ti87": [0.03, 2.17, 4.05], "Ti89": [0.3, 5.77, 4.2], "Ti92": [4.44, 2.63, 7.46], "Ti93": [8.44, 3.47, 5.91], "Ti94": [9.37, 3.2, 9.3], "Ti95": [3.4, 10.23, 2.94], "Ti96": [10.12, 6.05, 7.48], "Ti97": [6.42, 7.98, 6.84], "Ti98": [2.98, 2.84, 3.45], "Ti102": [1.22, 3.42, 6.81], "Ti104": [9.14, -0.06, 9.68], "Ti107": [5.47, 7.25, 2.34], "Ti108": [6.09, 9.92, 1.17], "B109": [2.42, 5.91, 5.55]}}, {"charge": "+2", "unpaired_electrons": 1, "carriers": "some trapped elsewhere in the film", "lowest_of_the_charges_tried_at_fermi_levels": "above 3.34 eV and below 3.63 eV", "formation_energy_in_r2scan_ev": -6.11, "correction_included_in_hse06_ev": 0.37, "bonds_of_the_added_B": "O at 1.34, O at 1.36, O at 1.37 Å", "atoms_with_most_spin": [{"atom": "Ti81", "spin": 0.83, "from_the_added_atom_angstrom": 4.5, "bonds": "O at 1.99, O at 2.09, O at 2.10, O at 2.10, O at 2.11, O at 2.12, O at 2.15 Å"}], "other_minima": [{"uncorrected_energy_over_this_in_hse06_ev": 0.36, "unpaired_electrons": 1}, {"uncorrected_energy_over_this_in_hse06_ev": 0.61, "unpaired_electrons": 1}], "unpaired_electrons_tried_in_either_method": [1], "starts": {"HSE06": 4, "r²SCAN": 26}, "largest_force_ev_per_angstrom": 0.034, "relaxed_positions_of_atoms_that_moved_over_0.15_angstrom": {"O2": [9.41, 5.31, 9.04], "O4": [2.94, 3.54, 7.39], "O6": [8.01, 3.68, 7.66], "O7": [10.09, 7.8, 6.51], "O8": [0.34, 7.52, 8.98], "O10": [1.38, 9.72, 6.46], "O12": [5.67, 6.37, 4.06], "O13": [5.44, 3.56, 8.72], "O15": [0.76, 0.51, 4.51], "O17": [7.53, 1.94, 5.22], "O21": [1.99, 2.57, 5.01], "O23": [-0.28, 4.17, 3.51], "O24": [9.62, 9.89, 8.37], "O25": [5.82, 11.13, 4.51], "O26": [4.57, 3.62, 4.06], "O28": [6.46, 1.01, 0.27], "O29": [2.85, 4.02, 1.88], "O30": [10.36, 8.97, 3.52], "O31": [8.55, 1.53, 9.25], "O32": [7.31, 10.28, 2.4], "O34": [6.05, 8.07, 0.74], "O35": [7.36, 6.54, 2.3], "O36": [2.36, 8.64, 2.53], "O38": [1.75, 10.88, 2.14], "O40": [1.22, 5.47, 7.8], "O42": [3.56, 5.25, 9.77], "O44": [9.44, 6.75, 3.98], "O45": [9.62, 5.11, 6.02], "O46": [1.53, 4.89, 5.38], "O47": [3.93, 1.34, 8.69], "O48": [7.42, 9.82, 10.15], "O50": [1.62, 1.36, 7.12], "O51": [6.52, 9.82, 6.85], "O52": [3.7, 5.65, 5.84], "O55": [6.11, 5.89, 6.83], "O56": [6.56, 2.14, 2.87], "O57": [8.56, 10.17, 4.98], "O58": [3.54, 1.21, 3.52], "O59": [4.75, 8.39, 5.82], "O60": [1.97, 7.16, 5.24], "O61": [7.78, 7.69, 8.02], "O62": [5.7, 3.41, 6.2], "O63": [0.49, 8.03, 1.02], "O64": [4.96, 8.91, 2.8], "O68": [7.42, 4.57, 4.69], "O69": [10.08, 2.62, 5.61], "O70": [4.5, 1.28, 6.04], "O71": [1.31, 6.06, 2.77], "Ti73": [6.58, 4.79, 8.24], "Ti75": [2.2, 0.6, 5.44], "Ti76": [6.98, 8.07, 9.62], "Ti77": [10.04, 6.61, 10.44], "Ti78": [2.24, 7.18, 1.47], "Ti79": [5.74, 2.1, 4.67], "Ti82": [5.26, 5.03, 5.27], "Ti84": [7.64, 6.24, 4.07], "Ti87": [0.03, 2.18, 4.04], "Ti89": [0.25, 5.7, 4.21], "Ti91": [7.83, 0.34, 3.79], "Ti92": [4.43, 2.64, 7.45], "Ti93": [8.44, 3.46, 5.9], "Ti94": [9.37, 3.17, 9.36], "Ti95": [3.4, 10.23, 2.94], "Ti96": [10.13, 6.03, 7.49], "Ti97": [6.41, 7.97, 6.84], "Ti98": [2.96, 2.84, 3.44], "Ti101": [2.25, 6.34, 9.17], "Ti102": [1.2, 3.42, 6.83], "Ti104": [9.15, -0.08, 9.67], "Ti107": [5.46, 7.27, 2.35], "Ti108": [6.09, 9.94, 1.17], "B109": [2.43, 5.92, 5.54]}}, {"charge": "+1", "unpaired_electrons": 2, "carriers": "some trapped elsewhere in the film", "lowest_of_the_charges_tried_at_fermi_levels": "above 3.63 eV", "formation_energy_in_r2scan_ev": -3.14, "correction_included_in_hse06_ev": 0.18, "bonds_of_the_added_B": "O at 1.34, O at 1.36, O at 1.37 Å", "atoms_with_most_spin": [{"atom": "Ti81", "spin": 0.84, "from_the_added_atom_angstrom": 4.5, "bonds": "O at 1.99, O at 2.09, O at 2.09, O at 2.10, O at 2.11, O at 2.12, O at 2.15 Å"}, {"atom": "Ti95", "spin": 0.8, "from_the_added_atom_angstrom": 5.2, "bonds": "O at 1.88, O at 1.99, O at 2.02, O at 2.02, O at 2.13, O at 2.14 Å"}], "other_minima": [{"uncorrected_energy_over_this_in_hse06_ev": 0.26, "unpaired_electrons": 2}, {"uncorrected_energy_over_this_in_hse06_ev": 0.95, "unpaired_electrons": 0}, {"uncorrected_energy_over_this_in_hse06_ev": 1.07, "unpaired_electrons": 0}], "unpaired_electrons_tried_in_either_method": [0, 2], "starts": {"HSE06": 4, "r²SCAN": 47}, "largest_force_ev_per_angstrom": 0.043, "relaxed_positions_of_atoms_that_moved_over_0.15_angstrom": {"O1": [0.1, 3.26, 8.24], "O3": [4.71, -0.01, 1.49], "O4": [2.93, 3.52, 7.36], "O6": [8.02, 3.67, 7.62], "O7": [10.06, 7.78, 6.53], "O8": [0.35, 7.49, 8.98], "O11": [4.63, 10.19, 10.0], "O12": [5.67, 6.36, 4.05], "O13": [5.46, 3.56, 8.69], "O15": [0.66, 0.47, 4.55], "O17": [7.48, 1.93, 5.19], "O21": [1.98, 2.47, 5.01], "O23": [-0.29, 4.17, 3.52], "O24": [9.61, 9.88, 8.4], "O25": [5.79, 11.11, 4.48], "O26": [4.54, 3.69, 4.06], "O29": [2.84, 4.0, 1.85], "O30": [10.34, 8.95, 3.53], "O31": [8.57, 1.54, 9.24], "O32": [7.34, 10.3, 2.37], "O34": [6.03, 8.03, 0.68], "O35": [7.39, 6.56, 2.29], "O36": [2.35, 8.61, 2.55], "O38": [1.7, 10.89, 2.18], "O40": [1.25, 5.47, 7.77], "O42": [3.56, 5.25, 9.75], "O44": [9.45, 6.74, 4.01], "O45": [9.68, 5.08, 6.0], "O46": [1.59, 4.84, 5.33], "O47": [3.92, 1.35, 8.68], "O50": [1.57, 1.35, 7.17], "O51": [6.48, 9.83, 6.83], "O52": [3.71, 5.69, 5.88], "O55": [6.13, 5.89, 6.82], "O56": [6.55, 2.17, 2.85], "O58": [3.76, 1.34, 3.43], "O60": [1.92, 7.14, 5.27], "O61": [7.77, 7.72, 7.99], "O62": [5.69, 3.41, 6.16], "O63": [0.49, 8.03, 1.0], "O64": [5.07, 8.88, 2.76], "O68": [7.44, 4.57, 4.68], "O69": [10.07, 2.6, 5.61], "O70": [4.52, 1.28, 6.05], "O71": [1.3, 6.05, 2.77], "Ti73": [6.61, 4.79, 8.22], "Ti75": [2.08, 0.53, 5.53], "Ti76": [6.98, 8.07, 9.6], "Ti77": [10.05, 6.61, 10.44], "Ti78": [2.24, 7.19, 1.49], "Ti82": [5.25, 5.05, 5.27], "Ti84": [7.65, 6.25, 4.06], "Ti87": [0.02, 2.16, 4.04], "Ti89": [0.25, 5.68, 4.23], "Ti92": [4.44, 2.63, 7.44], "Ti93": [8.42, 3.41, 5.86], "Ti94": [9.39, 3.17, 9.36], "Ti95": [3.44, 10.25, 2.97], "Ti96": [10.15, 6.01, 7.47], "Ti97": [6.39, 7.99, 6.82], "Ti98": [2.96, 2.85, 3.44], "Ti101": [2.25, 6.34, 9.17], "Ti102": [1.19, 3.41, 6.82], "Ti104": [9.15, -0.07, 9.69], "Ti107": [5.48, 7.25, 2.32], "Ti108": [6.1, 9.91, 1.15], "B109": [2.43, 5.9, 5.55]}}]}